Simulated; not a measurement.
{"fragment": "MoCp2", "formula": "MoC10H10", "abbreviations": {"Cp": "cyclopentadienyl, C5H5"}, "face": "Mo₃Si(110)", "about": "Part of a network of reactions for the thermal atomic layer deposition of Mo3Si on itself. The slab was cut from the crystal at rev-vdW-DF2's lattice (a = 4.891 Å), and is 6.7 Å thick, with its lowest 44% of atoms held and Si outermost. In rev-vdW-DF2 it had the lowest surface energy of 15 endings of 5 low-index faces that aren't polar, each in its smallest cell, at chemical potentials midway between those of the film's equilibria with its two neighbouring solids. In rev-vdW-DF2's tests of this slab with Cl, CO and an adatom, a finer k-mesh than the energies' moved an energy of adsorption by up to 0.008 eV (0.5%), a wider cell (where the site was the same) by 0.005 eV (0.3%), and more held layers by 0.05 eV (3.1%), where the percentages are of those energies' mean size.", "method": "Plane-wave PAW DFT. rev-vdW-DF2 made the structures and vibrations, from starts that learned potentials proposed, and r²SCAN+rVV10, optB88-vdW and RPBE are single points on those structures. optB88-vdW is close kin to rev-vdW-DF2, so their agreement shows little, and RPBE has no dispersion, so it binds large fragments too weakly. A star marks what is adsorbed. Each fragment is alone in its cell on a clean face, where a film that grows is crowded and rough. Energies are electronic, with no zero-point energy unless they say so. The slab is Mo72Si36, with its lowest 48 atoms held, in a cell of 2.03 nm² by 25 Å, with a dipole correction. Its k-mesh is 2×2 shifted for structures and 2×2 shifted for energies, which are extrapolated from a Gaussian smearing of 0.2 eV. Each energy had a search for lower electronic states. rev-vdW-DF2's also tested for a magnet, and the other methods have spin only where it found one. Free molecules and solids were relaxed in rev-vdW-DF2 too, in cells and meshes of their own, and each method has one cutoff for them and the slab. Atoms count as bonded within 1.22 times the sum of their covalent radii plus 0.1 Å, and hollows of different stacking aren't told apart. Wavenumbers are with the slab held still, so by the reduced mass the stretch of a bond to one of its atoms is too low, by up to about half where that atom is much the lighter.", "search": "The learned potential PET-MAD relaxed 112 starts, which were made by docking it at random sites. It then tried 96 changes to the lowest. Another learned potential relaxed 144 more starts. DFT relaxed 4 of the proposed structures.", "known_errors": ["Against 9 binding energies of H, O and small molecules on Ru, Rh and Ir, derived from measurements, the mean absolute error was 0.33 eV (29% of the mean size) in rev-vdW-DF2, 0.49 (43%) in r²SCAN+rVV10, 0.33 (29%) in optB88-vdW and 0.29 (25%) in RPBE. In rev-vdW-DF2, all of them were too strong. RPBE's error is mostly that of NH₃ and two alkanes, which it binds too weakly or not at all. In rev-vdW-DF2, 7 differences between them of over 0.2 eV (0.61 on average) were 25% off, and 100% had the right sign. So rev-vdW-DF2 missed our pass mark (0.2 eV and 25%, with differences under 50% off and 85% right in sign). Trends between faces are barely tested. No measured case had a halogen, a precursor or a large ligand, or was on Mo or a compound.", "In all 26 whole reactions that were checked against tabulated enthalpies (of metal halides, carbonyls and RuO₄), all four methods put the way from the gaseous precursor to the film too far uphill, by a mean 1.6 to 1.9 eV a molecule (47% to 57% of the mean size). Their spread doesn't show this error, and how it's shared among the steps is unknown.", "A random 75 early fragments were searched again, about three times as hard and from another seed. In rev-vdW-DF2 that found a state over 0.1 eV lower (3% of a mean formation energy) in 6 of them, by at most 0.8 eV. The larger ones among them had had about 50 to 65 starts on PET-MAD, where later ones have 112."], "first_starts_that_became_something_else_on_PET-MAD": {"Mo(Cp)* + (Cp)*": 2, "MoH(cyclo[CCHCHCHCH])(Cp)*": 1, "MoH(cyclo[CCCHCHCH])(Cp)* + H*": 1}, "formation_energy_eV": {"reaction": "Mo(solid) + 10 CH4(g) → MoCp2* + 15 H2(g)", "rev-vdW-DF2": 10.48, "r²SCAN+rVV10": 11.86, "optB88-vdW": 10.53, "RPBE": 13.53, "range": "3.05 eV, 26% of their mean size (1.38 eV without RPBE)", "signs": "agree"}, "in_rev-vdW-DF2": {"bonded": "Mo to 2 Mo and 2 Si; C to 1 Mo (×2); C to 1 Si", "bonds_to_the_slab_Å": {"Mo1–Si(s)": [2.48, 2.55], "Mo1–Mo(s)": [2.88, 2.98], "C16–Mo(s)": [2.68], "C18–Mo(s)": [2.34], "C20–Si(s)": [1.98]}, "own_bonds_Å": {"Mo1–C2": 2.35, "Mo1–C4": 2.31, "C2–C4": 1.43, "Mo1–C6": 2.3, "C4–C6": 1.43, "Mo1–C8": 2.36, "C6–C8": 1.43, "Mo1–C10": 2.37, "C2–C10": 1.42, "C8–C10": 1.43, "C12–C14": 1.37, "C14–C16": 1.44, "Mo1–C18": 2.37, "C16–C18": 1.43, "Mo1–H19": 1.81, "C18–H19": 1.18, "C12–C20": 1.46, "C18–C20": 1.52}, "bader_charge_e": -0.47, "bader_charges_e": {"Mo1": 0.7, "C2": -0.11, "C4": -0.14, "C6": -0.13, "C8": -0.17, "C10": -0.11, "C12": -0.04, "C14": -0.04, "C16": -0.1, "C18": -0.34, "C20": -0.51}, "work_function_eV": {"clean": 4.7, "with_it": 4.0}, "d_band_centre_of_the_bonded_atoms_when_clean_eV": -0.34, "largest_move_of_a_slab_atom_Å": 0.25, "poses_and_their_eV_above_it_on_the_structures_mesh": [["Mo to 2 Mo and 2 Si; C to 1 Mo (×2); C to 1 Si", 0.0], ["Mo to 2 Mo and 2 Si; C to 1 Mo; H to 1 Mo", 0.02], ["Mo to 2 Mo and 2 Si; C to 1 Si; C to 1 Mo", 0.07], ["Mo to 2 Mo and 2 Si; C to 1 Si; C to 1 Mo; C to 1 Mo and 1 Si", 0.1]], "structure_Å": "Mo1 0.00 0.00 1.27; C2 0.39 0.14 3.59; H3 0.40 -0.74 4.24; C4 -0.76 0.91 3.25; H5 -1.78 0.74 3.60; C6 -0.33 1.98 2.41; H7 -0.95 2.79 2.02; C8 1.08 1.86 2.24; H9 1.75 2.62 1.81; C10 1.52 0.70 2.95; H11 2.55 0.35 3.03; C12 -1.53 -4.25 2.62; H13 -1.46 -5.30 2.89; C14 -2.65 -3.47 2.70; H15 -3.63 -3.79 3.06; C16 -2.35 -2.14 2.23; H17 -2.98 -1.27 2.38; C18 -0.99 -2.10 1.78; H19 -0.15 -1.47 2.32; C20 -0.44 -3.50 1.99; H21 0.58 -3.60 2.37; Mo(s) 0.01 0.30 -1.59; Mo(s) -1.83 -1.69 -0.36; Si(s) 2.15 -0.30 0.06; Si(s) -2.07 0.87 0.07; Si(s) -0.40 -3.87 0.05"}, "notes_on_the_results": {"doubts": ["It has a ring that lies on the slab, and holds its Mo by only one carbon, so it's well on the way to splitting."]}, "run_times": ["a search for a fragment's poses with the learned potential PET-MAD (129 atoms): 2,392 s on 16 vCPUs (Intel Xeon).", "relaxations with a learned potential, and not DFT (129 atoms): 28 s on one shared H100.", "rev-vdW-DF2 relaxation of a slab, 5 runs (108 to 129 atoms): 55 to 1,334 s each on 16 vCPUs (AMD EPYC, Intel Xeon).", "rev-vdW-DF2 single point on a slab, with a search for lower electronic states, 4 runs (108 to 129 atoms): 33 to 478 s each on 16 vCPUs (AMD EPYC).", "r²SCAN+rVV10 single point on a slab, with a search for lower electronic states, 2 runs (108 to 129 atoms): 122 to 306 s each on 16 vCPUs (AMD EPYC, Intel Xeon).", "optB88-vdW single point on a slab, with a search for lower electronic states, 2 runs (108 to 129 atoms): 48 to 168 s each on 16 vCPUs (AMD EPYC, Intel Xeon).", "RPBE single point on a slab, with a search for lower electronic states, 2 runs (108 to 129 atoms): 31 to 118 s each on 16 vCPUs (AMD EPYC, Intel Xeon).", "rev-vdW-DF2 force constants of an adsorbate by finite differences in the DFT code, 4 runs (129 atoms): 1,107 to 2,193 s each on 16 vCPUs (AMD EPYC, Intel Xeon)."]}